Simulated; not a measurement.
{"formula": "La6Sb2As3Te", "space_group": "C2/m", "property": "Mössbauer parameters", "of": {"nucleus": "121Sb"}, "method": {"name": "r²SCAN+rVV10", "program": "dft", "known_error": "In our tests its isomer shifts missed 16 measured ones by 0.5 mm/s on average, and its quadrupole couplings missed 83 measured ones of various elements, three of them Sb's, by 10% in the median."}, "notes": ["The parameters are for atoms at rest. Velocities are for the γ ray of 37.13 keV. The coupling is eQVzz, for the ground level's tabulated quadrupole moment Q of −543 mb (Stone, IAEA, INDC(NDS)-0833, 2021).", "The isomer shift is against InSb, from the density at the nucleus by a straight line that is fitted to the measured shifts of 16 sites. In our tests that line put InSb itself at +0.47 mm/s, and not at zero. How well it ranks similar crystals hasn't been tested.", "Spin–orbit coupling is left out, which can move the gradients at and beside Sb and Te. In our tests it moved some heavy elements' by next to nothing, and Bi's in Bi₂Se₃ by over half."], "caution": "Some of these results are doubtful; see the notes after them.", "values": {"sites": {"Sb": {"isomer_shift_mm_per_s": 1.06, "quadrupole_coupling_mm_per_s": -0.28, "Vzz_1e21_V_per_m2": 0.65, "asymmetry": 0.22, "Vzz_axis": "at 33° to its shortest bond (to La)"}}}, "structure": {"cell": {"a": 19.57, "b": 4.466, "c": 8.996, "beta": 103.77}, "sites": [["La", "4i", 0.164, 0, 0.0912], ["La", "4i", 0.1719, 0, 0.576], ["La", "4i", 0.4964, 0, 0.7644], ["Sb", "4i", 0.3344, 0, 0.1686], ["As", "2a", 0, 0, 0], ["As", "4i", 0.3344, 0, 0.6662], ["Te", "2c", 0, 0, 0.5]], "relaxed_in": "r²SCAN+rVV10", "starting_structure": "a calculated one from the Alexandria database"}, "ground_state": {"method": "r²SCAN+rVV10", "program": "dft", "energy_above_hull_meV_per_atom": 7, "magnetic_order": "none"}, "notes_on_the_results": {"notes": ["At Sb, a coarser mesh of k-points changes the quadrupole coupling by 0.02 mm/s.", "By Löwdin's projections, Sb's valence shell holds 1.54 s and 3.90 p electrons, of which the p orbital along the axis of Vzz holds 1.30 electrons, and the two across it 1.30 each on average. These counts move charge from anions to cations, so they compare only between sites with like neighbours, and to about 0.03 electron. In our tests an imbalance of under 0.2 electron followed the gradient poorly. In a few test crystals an s electron was worth about −19 mm/s of shift, and a p electron +1."]}, "run_times": {"this_property": ["r²SCAN+rVV10 single point with electric field gradients, 2 runs (12 atoms): 25 s (270 k-points) and 42 s (525 k-points) on 16 vCPUs (AMD EPYC).", "r²SCAN+rVV10 single point (12 atoms, 270 k-points): 33 s on 16 vCPUs (AMD EPYC).", "Together these used 27 vCPU-minutes."]}}